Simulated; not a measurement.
{"formula": "Ti4AlSi7", "space_group": "I-4m2", "property": "relaxed structure and formation energy", "method": {"name": "r²SCAN", "program": "dft", "known_error": "On alloys and other crystals with few anions or none in our tests, it missed measured formation enthalpies by 0.05 eV per atom and volumes by 1.5% on average. Its competing phases and elements may have used one too. Put on one zero, their energies agreed within 0.13 meV per atom in nine of ten, but about one magnetic run in fifty ended in another state."}, "notes": ["A learned potential took the relaxation's first steps, and DFT finished it. No distortion of lower symmetry was looked for, except any that an order of spins or orbitals brings, so the crystal may be unstable against one.", "The hull is built from a list of measured and predicted phases of these elements, in the same method. Most of those were relaxed by a learned potential and then loosely by DFT, which in a few left the potential's cell as it was.", "In our tests the cohesive energies of 22 transition metals missed by 0.4 eV per atom on average, and a compound carries its elements' errors in proportion.", "The states at the Fermi level are averaged over about 0.1 eV.", "A label such as Ti1 counts that element's sites, in the structure's order.", "The formation energy is relative to ω-Ti (lower in r²SCAN than its usual form), fcc Al and diamond Si.", "The TiSi₂ in the mixture lies 23 meV per atom below its usual form, which is in space group Fddd (COD 1532210).", "Our list of phases has no other structure of this formula, so none was compared."], "structure": {"cell": {"a": 3.569, "c": 27.042}, "sites": [["Ti", "4e", 0, 0, 0.1768], ["Ti", "4f", 0, 0.5, 0.0762], ["Al", "2a", 0, 0, 0], ["Si", "2b", 0, 0, 0.5], ["Si", "2c", 0, 0.5, 0.25], ["Si", "2d", 0, 0.5, 0.75], ["Si", "4e", 0, 0, 0.3471], ["Si", "4f", 0, 0.5, 0.5933]], "relaxed_in": "r²SCAN", "before_relaxation": {"source": "a calculated one, made by putting other elements into a structure from the Materials Project or the Crystallography Open Database and relaxing it with the learned potential PET-OMat", "space_group": "I-4m2", "cell": {"a": 3.596, "c": 27.014}, "sites": [["Ti", "4e", 0, 0, 0.1769], ["Ti", "4f", 0, 0.5, 0.0767], ["Al", "2a", 0, 0, 0], ["Si", "2b", 0, 0, 0.5], ["Si", "2c", 0, 0.5, 0.25], ["Si", "2d", 0, 0.5, 0.75], ["Si", "4e", 0, 0, 0.3461], ["Si", "4f", 0, 0.5, 0.5938]]}}, "values": {"formation_energy_eV_per_atom": -0.558, "energy_above_hull_meV_per_atom": 0, "cohesive_energy_eV_per_atom": 5.14, "band_gap_eV": 0.0, "states_at_fermi_level_per_eV_per_atom": 0.27, "unenhanced_sommerfeld_coefficient_mJ_per_K2_per_mol_of_atoms": 0.63, "density_g_per_cm3": 4.0, "volume_Å3_per_atom": 14.35, "magnetic_order": "none", "dimensions_of_bonding": 3, "is_polar": false, "nearest_neighbours_Å": {"Si–Si": 2.4, "Al–Si": 2.52, "Ti–Si": 2.57}, "neighbours": {"Ti1": "10 Si (4 at 2.61, 4 at 2.67 and 2 at 2.88 Å) and 2 Ti at 3.25 Å", "Ti2": "8 Si (4 at 2.57, 2 at 2.73 and 2 at 2.74 Å), 2 Al at 2.73 Å and 2 Ti at 3.25 Å", "Al": "8 Si (4 at 2.52 and 4 at 3.09 Å) and 4 Ti at 2.73 Å", "Si1": "4 Al at 2.52 Å and 4 Ti at 2.73 Å", "Si2 and Si3": "4 Si at 2.52 Å and 4 Ti at 2.67 Å", "Si4": "2 Si at 2.40 Å and 6 Ti (4 at 2.61 and 2 at 2.74 Å)", "Si5": "2 Si at 2.40 Å, 6 Ti (4 at 2.57 and 2 at 2.88 Å) and 2 Al at 3.09 Å"}, "shortest_distances_of_other_pairs_Å": {"Al–Al": 3.57}, "lowest_mixture_of_other_formulas": [{"formula": "TiSi2", "space_group": "Cmcm", "share_of_atoms": 0.8, "formation_energy_eV_per_atom": -0.547, "structure_is_from": "the Materials Project"}, {"formula": "Ti2Al5Si", "space_group": "P-4m2", "share_of_atoms": 0.133, "formation_energy_eV_per_atom": -0.441, "structure_is_from": "our own calculations"}, {"formula": "TiSi", "space_group": "Pnma", "share_of_atoms": 0.067, "formation_energy_eV_per_atom": -0.796, "structure_is_from": "the Materials Project"}], "energy_above_that_mixture_meV_per_atom": -9}, "notes_on_the_results": {"notes": ["The relaxed crystal is itself among the listed phases, one built by analogy with a form of Ti₄AlGe₇.", "No lower state came from starting with parallel spins."]}, "run_times": {"relaxation_and_ground_state": ["r²SCAN single point, 5 runs (12 atoms): from 11 s (49 k-points, spin-polarised) to 21 s (512 k-points) on 4 vCPUs, summing to 82 s.", "r²SCAN relaxation (12 atoms, 256 k-points, 6 steps): 11 s on 16 vCPUs (AMD EPYC).", "r²SCAN single point with band energies (12 atoms, 256 k-points, bands at 151 k-points): 16 s on 16 vCPUs (AMD EPYC).", "Together these used 13 vCPU-minutes."]}}